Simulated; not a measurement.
{"material": "YMgAl", "space_group": "P-62m (189)", "method": "Plane-wave PAW DFT in our DFT code, on a perfect, fully ordered crystal, which may really be disordered, or stable only at another pressure or temperature. The main method, r²SCAN, relaxed it at 0 K within its space group, and searched its primitive cell for a lower electronic or magnetic state. Its Fermi surface is in r²SCAN, PBEsol, LAK (the meta-GGA of Lebeda, Aschebrock and Kümmel), HSE06 and r²SCAN with spin–orbit coupling, all from that structure and any moments, with no further search. Spin–orbit coupling is left out unless it's named. The interpolated bands were cut into sheets at a row of energies, for a thermal mean at 295 K, and Chambers's formula was summed over the electrons' semiclassical orbits on them, without magnetic breakdown. Except in any section on phonons, the scattering isn't calculated. Every state is assumed to have either the same mean free path λ or the same relaxation time, whose size then cancels from the weak-field Hall coefficient.", "definitions": "The Hall tensor R is that of E = (R B) × J, and is negative for electrons. Its mean is a third of its trace. The Hall density is 1/|eR|, from that mean, and counts the carriers only for a single round pocket. ρλ is the resistivity times an equal path, and its mean is that of the mean conductivity. The Hall mobility is the size of the mean R over the mean resistivity, so in an anisotropic metal it mixes directions. It's left out where the anisotropy is extreme, or puts it above the mobility for every choice of axes. The ballistic conductance is per area of the named plane. x lies along a, y in the plane of a and b, and z at right angles to both.", "tests": "Our tests, as shares of a Hall tensor's largest component (or of 0.5e-10 m³/C, if that is more), for assumed scattering: in the main method, finer meshes and sheets moved about 4,000 metals' tensors at 0 K by a median 0.3%, about one in 100 by over 10%, and the worst by 56%. Our own sum over the triangles stands in for the orbits where the usual sheets failed, where ρλ differs over tenfold between directions, or where the tensors at 0 and 295 K lie very far apart. In PBEsol, VASP with BoltzTraP2 repeated 131 cells of up to 8 atoms within a median 2.5% for equal paths and 5% for equal times, though a tenth were over about 20% off, and the worst 73%. The finer settings moved the mean transverse magnetoresistance at 100 T nm by a median 0.3% of itself and up to 20%, where it's over 0.001%. HSE06's k-mesh is twice as coarse as the others', and neither it nor the phonons' meshes were tested.", "lab_check": "Our Hall coefficients missed their lab check, which was fixed beforehand for equal paths. In 15 nonmagnetic compounds at room temperature, two of them silicides and none an aluminide, the main method's differed from the measured ones by a median 59%, with one sign wrong, and 5 of 14 elements' signs were wrong too. For equal times the compounds' differed by 57%, with no sign wrong. With the phonons' own scattering they differed by 39%, with no sign wrong, in the 14 that gave a value. Most of the measurements are of films or were read off figures, and three doubtful ones were left out. Other studies of three of our worst misses, which we looked for only afterwards, differ from those used by up to tenfold and lie nearer to ours, so these figures may overstate our errors up to twofold.", "series": ["Crystals in P-62m with 3 Mg, 3 Y and 1+2 X in the primitive cell: Hall coefficients"], "doubts": ["Some of these results are doubtful; see the notes after them."], "with_the_phonons'_scattering": "Its phonons weren't calculated, so its stability is unchecked too.", "Hall_coefficient_at_295_K_for_assumed_scattering_1e-10_m3_C": {"r²SCAN": {"equal_mean_free_paths": {"field along a": -37.8, "field along c": -6.82, "mean": -27.5}, "equal_relaxation_times": {"field along a": -13.1, "field along c": 50.1, "mean": 7.96}}, "PBEsol": {"equal_mean_free_paths": {"field along a": -38.5, "field along c": -18.1, "mean": -31.7}, "equal_relaxation_times": {"field along a": -19.4, "field along c": 19.4, "mean": -6.49}}, "LAK": {"equal_mean_free_paths": {"field along a": -34.8, "field along c": 20.7, "mean": -16.3}, "equal_relaxation_times": {"field along a": -8.58, "field along c": 80.3, "mean": 21.1}}, "HSE06": {"equal_mean_free_paths": {"field along a": -34.5, "field along c": 24.0, "mean": -15.0}, "equal_relaxation_times": {"field along a": -13.2, "field along c": 73.7, "mean": 15.7}}, "r²SCAN with spin–orbit coupling": {"equal_mean_free_paths": {"field along a": -38.1, "field along c": -7.49, "mean": -27.9}, "equal_relaxation_times": {"field along a": -13.1, "field along c": 50.2, "mean": 8.02}}}, "its_mean_for_equal_paths": {"sign": "All 5 methods with a value have it negative, though they share that assumption.", "range_across_methods_1e-10_m3_C": 16.7, "as_percent_of_their_mean_size": 71.0, "equal_times_give_the_opposite_sign_in": ["r²SCAN", "LAK", "HSE06", "r²SCAN with spin–orbit coupling"]}, "from_that_mean": {"PBEsol": {"sign": "as of electrons", "Hall_density_1e22_per_cm3": 0.197, "Hall_density_per_atom": 0.0466, "Hall_mobility_for_each_nm_of_path_cm2_V_s": 4.89}}, "by_band_in_r²SCAN_for_equal_paths": {"about": "The bands near the Fermi level, upwards in energy, but for those with next to no part. Two that a screw axis sticks together on a face of the zone count as one.", "bands": [{"percent_of_the_conductivity": 11.1, "part_of_the_mean_Hall_coefficient_1e-10_m3_C": 11.1}, {"percent_of_the_conductivity": 25.2, "part_of_the_mean_Hall_coefficient_1e-10_m3_C": 14.6}, {"percent_of_the_conductivity": 60.8, "part_of_the_mean_Hall_coefficient_1e-10_m3_C": -47.5}, {"percent_of_the_conductivity": 2.8, "part_of_the_mean_Hall_coefficient_1e-10_m3_C": -5.64}]}, "magnetoresistance": {"about": "The rise of the resistivity in a field, in % and to no finer than 0.001, for equal paths. It depends only on the field times the path. A mean is over fields and currents along x, y and z. These values have no lab check.", "transverse_mean": {"r²SCAN": {"100 T nm": 2.2, "1000 T nm": 100.0}, "PBEsol": {"100 T nm": 2.4, "1000 T nm": 110.0}, "LAK": {"100 T nm": 2.1, "1000 T nm": 91.0}, "HSE06": {"100 T nm": 1.7, "1000 T nm": 89.0}, "r²SCAN with spin–orbit coupling": {"100 T nm": 2.3, "1000 T nm": 100.0}}, "longitudinal_mean": {"r²SCAN": {"100 T nm": 0.53, "1000 T nm": 11.0}, "PBEsol": {"100 T nm": 0.61, "1000 T nm": 10.0}, "LAK": {"100 T nm": 0.55, "1000 T nm": 12.0}, "HSE06": {"100 T nm": 0.45, "1000 T nm": 11.0}, "r²SCAN with spin–orbit coupling": {"100 T nm": 0.54, "1000 T nm": 11.0}}, "in_r²SCAN_at_100_T_nm": {"field along x": {"current along x": 0.84, "current along y": 3.0, "current along z": 1.8}, "field along y": {"current along x": 3.1, "current along y": 0.74, "current along z": 1.8}, "field along z": {"current along x": 1.8, "current along y": 1.8, "current along z": 0.014}}}, "Fermi_surface": {"r²SCAN": {"rho_lambda_1e-16_ohm_m2": {"along a": 100.0, "along c": 40.6, "mean": 67.3}, "mean_speed_1e5_m_s": 4.48, "ballistic_conductance_1e15_S_m2": {"(0001)": 0.15, "(10-10)": 0.0841, "(11-20)": 0.0812, "(10-11)": 0.135}}, "PBEsol": {"rho_lambda_1e-16_ohm_m2": {"along a": 91.0, "along c": 41.3, "mean": 65.0}, "mean_speed_1e5_m_s": 3.98, "ballistic_conductance_1e15_S_m2": {"(0001)": 0.151, "(10-10)": 0.0914, "(11-20)": 0.089, "(10-11)": 0.136}}, "LAK": {"rho_lambda_1e-16_ohm_m2": {"along a": 115.0, "along c": 41.2, "mean": 72.0}, "mean_speed_1e5_m_s": 4.77, "ballistic_conductance_1e15_S_m2": {"(0001)": 0.145, "(10-10)": 0.0748, "(11-20)": 0.0718, "(10-11)": 0.129}}, "HSE06": {"rho_lambda_1e-16_ohm_m2": {"along a": 113.0, "along c": 41.7, "mean": 71.9}, "mean_speed_1e5_m_s": 5.37, "ballistic_conductance_1e15_S_m2": {"(0001)": 0.145, "(10-10)": 0.0761, "(11-20)": 0.073, "(10-11)": 0.128}}, "r²SCAN with spin–orbit coupling": {"rho_lambda_1e-16_ohm_m2": {"along a": 100.0, "along c": 40.6, "mean": 67.3}, "mean_speed_1e5_m_s": 4.47, "ballistic_conductance_1e15_S_m2": {"(0001)": 0.15, "(10-10)": 0.0842, "(11-20)": 0.0812, "(10-11)": 0.135}}}, "at_0_K": {"Hall_coefficient_1e-10_m3_C": {"r²SCAN": {"equal_mean_free_paths": {"field along a": -43.5, "field along c": -11.6, "mean": -32.9}, "equal_relaxation_times": {"field along a": -14.4, "field along c": 56.8, "mean": 9.34}}, "PBEsol": {"equal_mean_free_paths": {"field along a": -47.3, "field along c": -26.8, "mean": -40.5}, "equal_relaxation_times": {"field along a": -22.4, "field along c": 20.6, "mean": -8.07}}, "LAK": {"equal_mean_free_paths": {"field along a": -33.1, "field along c": 48.8, "mean": -5.81}, "equal_relaxation_times": {"field along a": -8.92, "field along c": 91.1, "mean": 24.4}}, "HSE06": {"equal_mean_free_paths": {"field along a": -36.2, "field along c": 25.6, "mean": -15.6}, "equal_relaxation_times": {"field along a": -13.9, "field along c": 75.2, "mean": 15.8}}, "r²SCAN with spin–orbit coupling": {"equal_mean_free_paths": {"field along a": -43.4, "field along c": -11.3, "mean": -32.7}, "equal_relaxation_times": {"field along a": -14.4, "field along c": 57.0, "mean": 9.44}}}, "largest_change_of_a_component_with_finer_meshes_and_sheets_in_r²SCAN": {"equal_mean_free_paths": {"1e-10_m3_C": 0.44, "percent_of_the_largest_component": 1.0}, "equal_relaxation_times": {"1e-10_m3_C": 0.17, "percent_of_the_largest_component": 0.3}}}, "copper_calculated_likewise": {"Hall_coefficient_at_295_K_1e-10_m3_C": {"with_the_phonons'_scattering": {"r²SCAN": -0.399, "PBEsol": -0.389, "RPBE": -0.477}, "equal_mean_free_paths": {"r²SCAN": -0.357, "PBEsol": -0.358, "LAK": -0.35, "HSE06": -0.375}, "equal_relaxation_times": {"r²SCAN": -0.452, "PBEsol": -0.453, "LAK": -0.444, "HSE06": -0.472}}, "transverse_magnetoresistance_at_100_T_nm_percent": {"r²SCAN": 0.027, "PBEsol": 0.027, "LAK": 0.027, "HSE06": 0.028}}, "structure_in_r²SCAN": {"conventional_cell": {"lengths_A": [7.3665, 7.3665, 4.5428], "angles_deg": [90.0, 90.0, 120.0]}, "primitive_vectors_A": [[7.3665, 0.0, 0.0], [-3.6832, 6.3796, 0.0], [0.0, 0.0, 4.5428]], "fractional_sites": [["Y", 0.4327, 0.0, 0.0], ["Y", 0.0, 0.4327, 0.0], ["Y", 0.5673, 0.5673, 0.0], ["Mg", 0.7592, 0.0, 0.5], ["Mg", 0.0, 0.7592, 0.5], ["Mg", 0.2408, 0.2408, 0.5], ["Al", 0.0, 0.0, 0.0], ["Al", 0.3333, 0.6667, 0.5], ["Al", 0.6667, 0.3333, 0.5]]}, "notes_on_the_results": {"doubts": ["The mean Hall coefficient's sign depends on the scattering: r²SCAN's for equal paths is the opposite of that for equal times, and so may be wrong.", "In r²SCAN its ρλ differs 2.5-fold between directions, so a polycrystal's Hall coefficient can lie far from this mean."]}, "run_times": ["r²SCAN relaxation of the crystal, with a search for lower electronic states, in our DFT code (9 atoms): 129 s on 32 vCPUs (Intel Xeon).", "r²SCAN Fermi sheets at 295 K, with their orbits in a magnetic field, in our DFT code (9 atoms): 83 s on 16 vCPUs (Intel Xeon).", "r²SCAN Fermi sheets at 0 K, with their orbits in a magnetic field, in our DFT code, 2 runs (9 atoms): 22 to 44 s each on 16 vCPUs (Intel Xeon).", "PBEsol Fermi sheets at 295 K, with their orbits in a magnetic field, in our DFT code (9 atoms): 49 s on 16 vCPUs (Intel Xeon).", "PBEsol Fermi sheets at 0 K, with their orbits in a magnetic field, in our DFT code (9 atoms): 15 s on 16 vCPUs (AMD EPYC).", "LAK Fermi sheets at 295 K, with their orbits in a magnetic field, in our DFT code (9 atoms): 129 s on 16 vCPUs (Intel Xeon).", "LAK Fermi sheets at 0 K, with their orbits in a magnetic field, in our DFT code (9 atoms): 18 s on 16 vCPUs (Intel Xeon).", "HSE06 Fermi sheets at 295 K, with their orbits in a magnetic field, in our DFT code (9 atoms): 51 s on 16 vCPUs (AMD EPYC).", "HSE06 Fermi sheets at 0 K, with their orbits in a magnetic field, in our DFT code (9 atoms): 33 s on 16 vCPUs (AMD EPYC).", "r²SCAN with spin–orbit coupling Fermi sheets at 295 K, with their orbits in a magnetic field, in our DFT code (9 atoms): 143 s on 16 vCPUs (Intel Xeon).", "r²SCAN with spin–orbit coupling Fermi sheets at 0 K, with their orbits in a magnetic field, in our DFT code (9 atoms): 93 s on 16 vCPUs (Intel Xeon)."]}